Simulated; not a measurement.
{"formula": "Nb2MoCr", "space_group": "Imma", "property": "orbital make-up of the electronic states", "method": {"name": "r²SCAN, with Löwdin's projections of the states", "program": "our DFT code", "known_error": "In our tests on 61 crystals, our DFT code and VASP agreed within 0.05 eV on a centre and 1 point on a share nine times in ten, but another choice of orbitals often changes a share by 10 to 60% of itself, and typically moves a centre by 0.1 eV, or by 0.3 for an early metal's d and 0.7 for a metal's p."}, "notes": ["Our DFT code projects the states on free atoms' orbitals, made orthogonal by Löwdin's method, and our own script averages over energy, so counts and shares are approximate.", "A shell's centre is the mean energy of the middle 80% of its filled states, over all its element's atoms, and its marks are the means around their 10% and 90% points. Its count includes its share of the bonds, so a formally empty shell has one too.", "Energies are from the Fermi level, and states are counted down to −17 eV. A shell may have gaps between its marks, so its centre is a mean and needn't be a level. Weight in a distant band can pull a mark far out, and the centre too.", "Densities of states are of both spins, and are converged to about 5%, except beside narrow peaks and in dips. Those at the Fermi level are averaged over about 0.1 eV, so beside a steep edge they take in its tail.", "The rest of the states lies in shells that aren't named, such as most elements' outer s, or in no orbital, as between the atoms. Most metals' empty p shells aren't projected on, so their neighbours' counts and shares take in part of that weight.", "The remaining notes are on the crystal's structure and ground state.", "r²SCAN puts the magnetic metals Cr, Fe and Co too low in energy beside many of their compounds, so one that has been made can seem unstable, most of all where that element is among its competing phases.", "r²SCAN can give a metal moments that are too large, or that the real one lacks, and can choose the wrong order."], "structure": {"cell": {"a": 3.162, "b": 4.475, "c": 17.882}, "sites": [["Nb", "4e", 0, 0.25, 0.0586], ["Nb", "4e", 0, 0.25, 0.8186], ["Mo", "4e", 0, 0.25, 0.3119], ["Cr", "4e", 0, 0.25, 0.5599]], "relaxed_in": "r²SCAN", "starting_structure": "a calculated one from the Alexandria database"}, "values": {"filled_shells": {"Nb 4d": {"electrons_per_atom": 4.2, "centre_eV": -2.15, "lower_mark_eV": -3.8, "upper_mark_eV": -0.6}, "Mo 4d": {"electrons_per_atom": 5.3, "centre_eV": -2.21, "lower_mark_eV": -3.9, "upper_mark_eV": -0.6}, "Cr 3d": {"electrons_per_atom": 5.1, "centre_eV": -1.49, "lower_mark_eV": -3.1, "upper_mark_eV": -0.4}}, "states_at_the_fermi_level_per_eV_per_atom": 0.72, "mean_states_per_eV_per_atom_in_ranges_from_the_fermi_level": {"−1.5 to 0 eV": 1.33, "−0.3 to 0 eV": 0.88, "0 to 0.3 eV": 0.59, "0 to 1.5 eV": 0.61}, "shares_at_the_fermi_level_percent": {"Cr 3d": 34, "Nb 4d": 33, "Mo 4d": 16, "the rest": 16}, "states_at_the_fermi_level_per_eV_per_atom_of_its_element": {"Nb 4d": 0.48, "Mo 4d": 0.47, "Cr 3d": 0.98}}, "ground_state": {"method": "r²SCAN", "program": "our DFT code", "energy_above_hull_meV_per_atom": 111, "magnetic_order": "ferromagnetic"}, "notes_on_the_results": {"notes": ["Within 1.5 eV of the Fermi level the density of states, per eV and atom and averaged over about 0.1 eV, is highest (1.72) at −0.85 eV. Within 1.5 eV of the Fermi level it is lowest (0.43) at +0.50 eV."]}, "run_times": {"this_property": ["Our DFT code, r²SCAN single point with density of states (8 atoms, 11×11×11 k-mesh, 21×21×21 k-mesh for the density of states, spin-polarised): 2.4 min on 16 vCPUs (Intel Xeon)."]}}